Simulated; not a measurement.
{"formula": "Cs3K(TeO3)2", "space_group": "P-3m1", "property": "refractive index and optical absorption", "method": {"name": "r²SCAN+rVV10 by independent particles, moved to HSE06's gap, without excitons, local fields, phonons or spin–orbit coupling", "program": "dft", "known_error": "In our tests on 54 crystals with direct gaps over 1.2 eV, it missed the refractive index measured below the gap by 3% on average, while Abbe numbers were about a quarter too high, and absorption near the edge was often only half the measured."}, "notes": ["If p, d or f levels of Te form a band edge, spin–orbit coupling mixes them, which can brighten a weak or forbidden transition, though not one that parity forbids.", "The remaining notes are on the crystal's structure and ground state.", "The gap in r²SCAN+rVV10 is typically 20 to 30% too narrow, by our tests."], "values": {"refractive_index_at_long_wavelengths": 1.75, "electronic_permittivity": 3.06, "refractive_index_at_589_nm": 1.78, "refractive_index_at_589_nm_by_polarisation": {"across c": 1.81, "along c": 1.73}, "birefringence_at_long_wavelengths": 0.071, "birefringence_at_589_nm": 0.081, "abbe_number": 30, "onset_of_direct_absorption_at_1_per_μm_eV": 4.76, "onset_above_band_gap_eV": 0.12, "onset_of_direct_absorption_at_10_per_μm_eV": 4.83, "direct_absorption_at_589_nm_per_μm": 0, "efficiency_of_an_ideal_solar_cell_0.5_μm_thick_by_direct_absorption_percent": 0.0}, "structure": {"cell": {"a": 6.52, "c": 7.823}, "sites": [["Cs", "1a", 0, 0, 0], ["Cs", "2d", "1/3", "2/3", 0.3565], ["K", "1b", 0, 0, 0.5], ["Te", "2d", "1/3", "2/3", 0.8233], ["O", "6i", 0.1869, 0.8131, 0.7155]], "relaxed_in": "r²SCAN+rVV10", "starting_structure": "a calculated one, made by putting other elements into a structure from the Materials Project or the Crystallography Open Database and relaxing it with the learned potential PET-OMat"}, "ground_state": {"method": "r²SCAN+rVV10", "program": "dft", "energy_above_hull_meV_per_atom": 0, "magnetic_order": "none"}, "notes_on_the_results": {"notes": ["Every transition is moved up by 0.90 eV, which makes the least direct gap 4.75 eV, as in HSE06. The band gap in HSE06 is 4.64 eV, and without phonons nothing is absorbed between the two.", "The transition across r²SCAN+rVV10's least direct gap, at A, is forbidden or nearly so: its Kane energy 2|p|²/m is under 0.01 eV. The first transition at that point whose mean Kane energy is 1 eV or more lies 1.52 eV higher. But absorption is strong just above that gap, so the transition across the least direct gap doesn't describe the edge.", "The polarisations' onsets lie close together: their spread, from where one reaches 1 per μm to where all do, is 0.08 eV.", "Up to 12 eV, the mean ε₂, smoothed by 0.1 eV, has 7 peaks, of which the lowest in energy and the most prominent are 2.0 at 5.0 eV, 2.7 at 7.2 eV, 3.6 at 8.4 eV and 3.1 at 10.4 eV.", "The onsets share the error of HSE06's gap. In our tests on crystals other than halides to which it gave 4 to 6 eV, HSE06 missed 14 measured band gaps by 0.4 eV on average, nearly always too narrow, and 28 edges of absorption by as much, either way.", "The remaining notes are on the crystal's structure and ground state.", "The crystal's relaxation began in space group C2/m with 12 atoms in the primitive cell, and ended within 0.03 Å of the higher symmetry of space group P-3m1."]}, "run_times": {"this_property": ["HSE06 single point with band energies (12 atoms, 18 k-points, bands at 8 k-points): 22 s on 16 vCPUs (AMD EPYC).", "r²SCAN+rVV10 single point with independent-particle optics (12 atoms, 60 k-points, 30-point k-mesh for the optics, 106 bands, k·p interpolation between the k-points): 61 s on 4 vCPUs (AMD EPYC).", "r²SCAN+rVV10 single point with independent-particle optics (12 atoms, 60 k-points, 1 k-point for the optics, 28 empty bands): 34 s on 4 vCPUs (AMD EPYC).", "Together these used 12 vCPU-minutes."]}}